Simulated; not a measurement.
{"formula": "YPt4Cu", "space_group": "F-43m", "property": "Bader charges", "method": {"name": "r²SCAN, with Bader's analysis of the density", "program": "our DFT code", "known_error": "In our tests on over 100 crystals, our DFT code's and VASP's mean charges of an element differed by 0.01 e in the median, and by about 0.3 e at most, in perchlorates, where our DFT code's match a calculation with all the electrons."}, "notes": ["A Bader charge is not an oxidation state: in a salt it's usually smaller, and in an alloy it also counts how the atoms share the space.", "Our own script averages the atoms' charges, and gives any maximum of the density on a bond between two like atoms of a non-metal or metalloid to those atoms.", "Electrons between the atoms, as in an electride, count as an atom's unless the density has a maximum there.", "The values leave out spin–orbit coupling."], "values": {"mean_charges_e": {"Y": 1.88, "Pt": -0.53, "Cu": 0.24}, "mean_basin_volumes_Å3": {"Y": 13.9, "Pt": 18.8, "Cu": 14.6}}, "structure": {"cell": {"a": 7.463}, "sites": [["Y", "4a", 0, 0, 0], ["Pt", "16e", 0.6243, 0.6243, 0.6243], ["Cu", "4c", 0.25, 0.25, 0.25]], "relaxed_in": "r²SCAN", "starting_structure": "a calculated one from the Alexandria database"}, "ground_state": {"method": "r²SCAN", "program": "our DFT code", "energy_above_hull_meV_per_atom": 78, "magnetic_order": "none"}, "run_times": {"this_property": ["Our DFT code, r²SCAN single point with Bader charges (6 atoms, 1,024 k-points): 22 s on 4 vCPUs (Intel Xeon)."]}}